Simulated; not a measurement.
{"formula": "InGa3N4", "space_group": "P-43m", "property": "point defect", "of": {"defect": "interstitial H"}, "method": {"name": "HSE06 supercell at one k-point, with the atoms held where r²SCAN left them after a search in PBEsol, and corrected for its size", "program": "VASP 6.6.1, with our DFT code for the band gap and the permittivities, and pydefect 0.10.1 for the correction", "known_error": "Hydrogen's levels were 0.09 eV from measured ones on average in eight semiconductors."}, "notes": ["Charges from +1 to −1 were calculated, in a supercell of 72 atoms whose images lie 10.3 Å apart. There, at one mean-value k-point, away from Γ, VASP relaxed ten defect structures with PBEsol, and then, with r²SCAN, the best at each charge that the defect held. A relaxation stops, often at its first step in the second functional, once it is predicted to gain under 4 meV more in the first or 8 meV in the second, and that gain is counted. One that runs out of steps may have up to 50 meV left. The size correction (after Kumagai and Oba) uses a static permittivity of 11.0.", "Only its likeliest places were calculated, so a lower one may have been missed. Only the nearest neighbours are listed, so longer bonds may be left out.", "A shallow level's depth isn't the hybrid's own, since the model takes its mass and permittivity from the study in r²SCAN.", "The remaining notes are on the crystal's structure and ground state.", "The gap in r²SCAN is typically 20 to 30% too narrow, by our tests."], "caution": "Some of these results are doubtful; see the notes after them.", "values": {"host_band_gap_eV": 2.14, "stable_charges": [1, 0], "transition_levels": [{"charges": "+1/0", "above_valence_band_eV": 2.13, "below_conduction_band_eV": 0.02, "kind": "shallow donor"}]}, "structure": {"cell": {"a": 4.623}, "sites": [["In", "1a", 0, 0, 0], ["Ga", "3c", 0, 0.5, 0.5], ["N", "4e", 0.2645, 0.2645, 0.2645]], "relaxed_in": "r²SCAN", "starting_structure": "a calculated one from the Alexandria database"}, "ground_state": {"method": "r²SCAN", "program": "our DFT code", "energy_above_hull_meV_per_atom": 55, "magnetic_order": "none"}, "notes_on_the_results": {"notes": ["VASP then ran HSE06 on two of the defect's structures and on the perfect cell, with the atoms held. Those are the states that were stable in r²SCAN or might become so, and the hybrid hasn't tested any other charge. The valence-band top is the perfect cell's highest level, moved by r²SCAN's step from its k-point to the true top, and the gap of 2.1 eV is HSE06's by our DFT code.", "As the Fermi level rises through the gap, the defect's charge goes from +1 to 0. (+1/0) is shallow: no deeper state of its electron was found, and a hydrogen-like model with a calculated band mass of 0.14 free-electron masses binds it by roughly 0.016 eV. No negative state was found to be stable in the gap.", "Counting from the valence-band top, the study from r²SCAN's energies, in the same gap, has (+1/0) shallow, about 0.016 eV from the conduction-band bottom by a hydrogen-like model.", "At a charge of +1, it has 1 N at 1.04 Å.", "In HSE06 some of the charge is in a band at a charge of 0, so that state is left out.", "These further numbers aren't settled. A state at a charge of 0 isn't counted, since some of the charge is in a band. If it is counted, then by HSE06's own states, at +1 and 0, (+1/0) lies 0.85 eV inside the conduction band. The energy of so spread an electron depends on the cell. At its one k-point, the perfect crystal's lowest empty level lies 1.19 eV above the conduction-band bottom, and the electron gains up to 0.15 eV by exchange with itself."]}, "run_times": {"this_property": ["Our DFT code, r²SCAN single point (8 atoms, 5×5×5 k-mesh): 5 s on 4 vCPUs (Intel Xeon Platinum 8375C).", "Our DFT code, HSE06 single point (8 atoms, 128 k-points): 11 s on 16 vCPUs (AMD EPYC).", "Our DFT code, r²SCAN single point with band energies (8 atoms, 256 k-points, bands at 4 k-points): 3 s on 4 vCPUs (Intel Xeon 6975P-C).", "Our DFT code, r²SCAN DFPT Γ-point phonons, permittivity and Born charges with their ground state (8 atoms, 256 k-points, further k-points of its own for the field's response): 55 s on 4 vCPUs (Intel Xeon 6975P-C).", "pydefect, finite-size charge corrections, 11 runs: 2 s each on 4 vCPUs (AMD EPYC), summing to 22 s.", "Its runs, timed or not, include those on the perfect crystal, and the semilocal search for the defect's structures."]}}